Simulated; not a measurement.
{"material": "amorphous Si₆₀C₄₀ at 2.644 g/cm³", "nominal_atomic_percent": {"C": 40.0, "Si": 60.0}, "how_its_cells_were_made": "Learned potentials (NEPs) cooled 6 melts of about 100 atoms (starting temperature 3400 to 3800 K) at 30 to 510 K/ps, at the stated density. Of several coolings of each, the amorphous one of lowest energy was annealed by the learned potential PET-MAD. The amorphous ones were 5 from the NEP fitted to PBEsol. VASP, in r²SCAN+rVV10 without spin, then relaxed each glass's atoms at 0 K. Springs hindered gas molecules from forming while it was hot. The density is an input. So fast a quench leaves far more dangling bonds than a real film has, and the composition may really crystallise or unmix.", "remarks": ["Some of these results are doubtful; see the notes after them."], "cell": "Number 5 of 5. One cell's values scatter about the glass's.", "atoms_in_the_cell": {"C": 40, "Si": 60}, "structure": {"method": "A learned potential's quench, last relaxed in r²SCAN+rVV10 by our DFT code.", "cubic_cell_side_angstrom": 11.079, "positions_angstrom": {"C": [[2.67, 0.17, 7.63], [8.21, 6.06, 1.43], [8.86, 9.25, 6.74], [4.28, 7.42, 9.37], [1.74, 2.23, 9.19], [2.99, 0.26, 2.25], [6.6, 9.67, 8.86], [9.43, 2.78, 0.07], [10.37, 8.23, 1.37], [10.57, 5.67, 2.82], [6.93, 0.83, 11.02], [5.36, 7.01, 1.16], [10.35, 2.66, 2.8], [7.3, 6.73, 9.71], [3.76, 10.18, 7.44], [6.48, 10.54, 5.88], [2.34, 5.08, 9.85], [9.33, 4.11, 5.32], [2.73, 8.29, 1.42], [9.26, 0.98, 5.37], [9.4, 11.06, 0.55], [4.61, 9.82, 0.14], [9.3, 6.69, 7.32], [5.42, 9.55, 3.05], [3.43, 5.78, 6.71], [10.27, 5.83, 10.23], [6.23, 6.94, 7.18], [5.12, 1.46, 4.06], [7.41, 8.94, 0.69], [0.39, 4.69, 7.58], [8.35, 4.13, 8.32], [1.81, 9.63, 5.08], [2.97, 3.15, 6.4], [5.21, 4.39, 8.36], [1.28, 4.46, 4.61], [8.81, 0.81, 8.48], [8.38, 9.29, 3.76], [10.99, 10.75, 2.99], [1.23, 1.28, 4.79], [9.56, 8.93, 9.58]], "Si": [[1.27, 0.07, 6.27], [1.12, 6.11, 3.72], [8.74, 5.92, 3.27], [1.84, 4.71, 6.39], [5.98, 2.77, 4.94], [6.09, 7.82, 8.82], [3.72, 1.89, 2.94], [7.17, 9.74, 2.4], [7.85, 7.58, 6.51], [10.02, 6.35, 1.08], [7.21, 4.59, 2.12], [6.37, 10.12, 10.69], [5.36, 7.65, 3.14], [3.59, 9.46, 5.64], [9.63, 4.89, 6.97], [7.86, 0.66, 1.58], [8.28, 2.6, 5.54], [9.62, 4.03, 9.79], [1.77, 0.31, 9.35], [1.66, 10.92, 3.61], [5.32, 1.77, 10.8], [7.69, 2.35, 7.84], [4.05, 3.23, 0.98], [2.27, 2.81, 4.66], [8.74, 1.16, 10.36], [9.15, 7.05, 9.23], [0.08, 0.11, 1.18], [9.17, 9.25, 0.29], [5.66, 10.41, 7.44], [1.16, 7.9, 8.11], [10.18, 9.06, 3.11], [3.46, 0.23, 0.0], [7.61, 7.61, 4.23], [7.07, 7.12, 0.47], [10.22, 1.06, 7.13], [3.12, 1.99, 7.81], [10.6, 4.11, 3.95], [4.51, 7.22, 6.29], [0.38, 9.38, 9.63], [0.19, 2.97, 8.36], [3.98, 9.82, 1.92], [4.12, 8.01, 0.1], [0.8, 5.78, 9.14], [8.27, 10.38, 5.38], [6.83, 5.35, 8.42], [8.46, 9.97, 8.41], [10.57, 1.18, 3.99], [0.09, 2.51, 0.97], [3.76, 5.6, 8.82], [0.98, 8.94, 0.77], [5.35, 2.53, 8.64], [5.26, 10.75, 4.52], [0.56, 8.18, 4.75], [4.83, 5.28, 1.73], [4.51, 4.21, 6.53], [3.36, 8.47, 8.08], [8.68, 2.78, 1.84], [10.38, 8.1, 6.69], [3.08, 6.79, 2.62], [2.07, 3.42, 10.65]]}}, "density": {"method": "It's an input.", "g_per_cm3": 2.64}, "pressure": {"method": "The static pressure at that density, in r²SCAN+rVV10 by our DFT code.", "known_error": "It was within 1.5 GPa of VASP's in 19 films. It depends on the quench, and isn't a prediction of a deposited film's stress.", "gpa": -4.5}, "thermal_conductivity": {"method": "Calculated by the harmonic theory of Allen and Feldman, in r²SCAN+rVV10 without spin, by our plane-wave PAW DFT code. That relaxed the cell's atoms again at its volume, to 0.003 eV/Å, and found its force constants by perturbation theory, at 500 eV and the k-point (¼, ¼, ¼). They were interpolated to 4×4×4 wavevectors. The long-ranged forces of the Born charges are left out in this cell, where the filled and empty levels at that k-point, which may be a defect's, lie within 0.5 eV, and the levels there are smeared by 0.05 eV. A mode's diffusivity sums its couplings to the others by the heat flux, and we gave that sum's delta function a Gaussian's standard deviation of 1.5 meV, which is four spacings of the lower half of the modes. The modes have Bose–Einstein statistics, and the structure is frozen at every temperature. Anharmonicity, the long free paths of sound waves, any electrons' heat and a film's interfaces are left out.", "known_error": "It failed its check, and can read far too low. For 17 films of silicon nitride, silicon and carbon at room temperature, it gave a median 0.7 of the measured value, and 0.4 to 1.0 for eight in ten. It told them apart no better than one constant does. Hydrogenated silicon came out at a third of the measured value, and a bulk diamond-like carbon at under a tenth. Three carbon films read 0.8 to 1.5 at room temperature, and 0.4 to 0.9 at 100 K.", "cautions": ["Some of these results are doubtful; see the notes after them."], "at_300_k_w_per_m_k": 1.07, "along_x_y_and_z_at_300_k_w_per_m_k": [1.17, 1.09, 0.929], "by_temperature_w_per_m_k": {"100 K": 0.475, "150 K": 0.723, "200 K": 0.887, "250 K": 0.994, "300 K": 1.07, "400 K": 1.15, "500 K": 1.19, "600 K": 1.22}, "notes_on_the_results": {"cautions": ["In this cell, halving or doubling the Gaussian changes the value at 100 K by 19%."]}}, "notes_on_the_results": {"remarks": ["1 of the 6 melts ended with crystallites or stacked layers, and is left out."]}, "run_times": ["r²SCAN+rVV10 relaxation, perturbation theory and Allen–Feldman sums in our DFT code (100 atoms): 480 s on 16 vCPUs (AMD EPYC)."]}